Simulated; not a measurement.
{"formula": "CaLaMnNbO6", "space_group": "Pc", "property": "dielectric response", "method": {"name": "r²SCAN+U (U = 1.7 eV on Mn) finite displacements for the vibrations and the Born charges, by forces and Berry phases, and HSE06 perturbation theory for the electronic permittivity, at 0 K, in its magnetic order and averaged over that order's domains", "program": "dft", "known_error": "In our tests of this method on magnetic insulators in which HSE06 gave a value, most of them with a U, the electronic permittivity was typically 5% from the measured one (12 crystals, whose mean errors reached 10%), and the static one typically 7% (15, many measured at room temperature, whose mean errors reached 21%)."}, "notes": ["Perturbation theory here doesn't take r²SCAN with spin, so the electronic permittivity is HSE06's, on the same structure.", "The indices and the reflectance, at normal incidence, hold well below the gap and above the vibrations, and the polarisability is by Clausius and Mossotti's relation. A single permittivity is a mean over directions, and the single index and the reflectance follow from the mean electronic permittivity. The principal indices are listed lowest first, and the birefringence is their spread.", "Tensors have x along a and y in the plane of a and b, and a Born tensor is that of the atom at its site's listed position, with a row for each direction of the field. An element's sites are numbered in the structure's order.", "The listed frequencies are harmonic, at Γ and transverse, with each degenerate set given once. Stability away from Γ wasn't calculated.", "The static permittivity is for a cell that keeps its shape, so it leaves out any part from a piezoelectric strain.", "The remaining notes are on the crystal's structure and ground state.", "In our tests on oxides of divalent Mn or Ni, the gap in r²SCAN with a U was mostly too narrow, by up to 1.8 eV.", "r²SCAN+U can choose the wrong magnetic order, or give one to a crystal that really has none."], "structure": {"cell": {"a": 5.579, "b": 5.761, "c": 9.724, "beta": 124.86}, "sites": [["Ca", "2a", 0, 0.1952, 0], ["La", "2a", 0.4706, 0.2987, 0.4962], ["Mn", "2a", 0.2329, 0.2492, 0.7487], ["Nb", "2a", 0.7317, 0.2468, 0.2466], ["O", "2a", 0.0685, 0.0539, 0.2978], ["O", "2a", 0.3947, 0.4363, 0.1996], ["O", "2a", 0.4872, 0.0363, 0.693], ["O", "2a", 0.5999, 0.2833, 0.0102], ["O", "2a", 0.8762, 0.21, 0.4873], ["O", "2a", 0.9758, 0.4663, 0.8058]], "relaxed_in": "r²SCAN+U (U = 1.7 eV on Mn)", "starting_structure": "a calculated one from the Materials Project"}, "values": {"static_permittivity": 32.6, "electronic_permittivity": 4.47, "ionic_permittivity": 28.2, "refractive_index": 2.11, "principal_refractive_indices": [2.096, 2.12, 2.123], "birefringence": 0.027, "reflectance_below_the_gap": 0.128, "electronic_polarisability_Å3_per_formula_unit": 16.4, "static_permittivity_tensor": [[30.7, 0, -0.4], [0, 28.8, 0], [-0.4, 0, 38.5]], "electronic_permittivity_tensor": [[4.49, 0, 0.04], [0, 4.5, 0], [0.04, 0, 4.41]], "born_charges_e": [{"site": "Ca", "mean": 2.47, "tensor": [[2.53, 0.14, 0.11], [0.09, 2.5, 0.06], [-0.07, 0.17, 2.38]]}, {"site": "La", "mean": 4.23, "tensor": [[4.42, 0.28, 0.21], [0.36, 4.22, -0.03], [-0.12, 0.29, 4.06]]}, {"site": "Mn", "mean": 2.71, "tensor": [[2.66, 0.23, -0.32], [-0.18, 2.78, 0.06], [0.27, 0.13, 2.68]]}, {"site": "Nb", "mean": 6.65, "tensor": [[6.69, 0.16, 0], [0.3, 6.64, -0.22], [0.25, -0.01, 6.62]]}, {"site": "O1", "mean": -2.69, "tensor": [[-3.3, 0.77, -0.52], [0.75, -2.68, -0.03], [-0.61, -0.09, -2.08]]}, {"site": "O2", "mean": -2.61, "tensor": [[-3.17, 0.86, -0.02], [0.8, -2.62, 0.33], [-0.06, 0.24, -2.04]]}, {"site": "O3", "mean": -2.76, "tensor": [[-2.5, 0.79, -0.07], [0.89, -3.65, 0.76], [-0.12, 0.79, -2.13]]}, {"site": "O4", "mean": -2.64, "tensor": [[-1.96, 0.11, 0.43], [0.18, -2.22, 0.32], [0.43, 0.33, -3.73]]}, {"site": "O5", "mean": -2.73, "tensor": [[-2.75, 0.18, 0.64], [0.22, -1.73, 0.19], [0.54, 0.17, -3.7]]}, {"site": "O6", "mean": -2.64, "tensor": [[-2.61, 0.87, -0.46], [0.84, -3.24, 0.22], [-0.5, 0.24, -2.06]]}], "infrared_active_frequencies_cm-1": [80, 87, 102, 115, 129, 140, 141, 144, 145, 155, 156, 160, 160, 167, 186, 193, 199, 201, 204, 207, 223, 226, 234, 236, 249, 258, 272, 280, 282, 286, 301, 305, 320, 326, 331, 346, 360, 381, 388, 417, 424, 426, 428, 433, 470, 495, 498, 503, 511, 519, 520, 524, 536, 560, 635, 719, 727], "permittivity_that_each_adds": [0.08, 0.27, 0.02, 6.1, 0.16, 0.82, 0.08, 0.14, 0.47, 0.0, 3.26, 0.01, 0.99, 1.16, 1.83, 0.02, 2.79, 0.05, 0.09, 1.69, 0.44, 0.03, 0.05, 1.17, 0.02, 0.01, 0.08, 0.13, 0.03, 0.09, 0.44, 0.03, 1.25, 0.72, 1.3, 0.66, 0.03, 0.05, 0.14, 0.06, 0.0, 0.03, 0.0, 0.02, 0.02, 0.07, 0.07, 0.43, 0.02, 0.34, 0.05, 0.02, 0.33, 0.01, 0.0, 0.0, 0.0], "other_optical_frequencies_cm-1": [], "highest_polar_longitudinal_frequency_cm-1": 727}, "ground_state": {"method": "r²SCAN+U", "program": "dft", "energy_above_hull_meV_per_atom": 0, "magnetic_order": "antiferromagnetic"}, "notes_on_the_results": {"notes": ["Of the 28.2 that the ions add to the mean permittivity, 6.10 comes from the vibration at 115 cm⁻¹ (kinetic energy 57% O and 19% Ca), 3.26 from that at 156 cm⁻¹ (42% O, 34% La and 11% Ca) and 2.79 from that at 199 cm⁻¹ (67% Mn and 28% O). The lowest vibration that adds 0.1 or more is at 87 cm⁻¹ (78% La and 16% Nb), and adds 0.27. The polar vibrations' mean frequency, weighted by what each adds and taken over inverse squares, is 163 cm⁻¹.", "The lowest optical vibration's kinetic energy is 55% La, 26% Nb and 13% O, and the highest one's 100% O.", "For comparison, the crystal was relaxed again and calculated wholly in PBEsol, with a U of 3.9 eV on Mn. Its volume there is 1.3% smaller. Its gap on the k-mesh is then 2.46 eV. That gives a mean electronic permittivity of 5.21 and a static one of 34.1, with the lowest vibration at 78 cm⁻¹. That relaxation, and any run in PBEsol with phonons or Berry phases, count in this record's times, but not in its values."]}, "run_times": {"this_property": ["r²SCAN+U finite-difference Γ-point phonons with their ground state (40 atoms, 32 k-points, spin-polarised): 1.8 h on 16 vCPUs (AMD EPYC).", "r²SCAN+U single point with Berry-phase polarisation, 121 runs (40 atoms, 54 k-points, spin-polarised): 59 to 98 s each on 16 vCPUs (AMD EPYC), summing to 2.6 h.", "HSE06 single point (40 atoms, 12 k-points, spin-polarised): 2.1 min on 16 vCPUs (AMD EPYC).", "HSE06 DFPT permittivity and Born charges with their ground state (40 atoms, 12 k-points, further k-points of its own for the field's response, spin-polarised): 21 min on 32 vCPUs (AMD EPYC).", "PBEsol+U single point (40 atoms, 16 k-points, spin-polarised): 49 s on 4 vCPUs (Intel Xeon Platinum 8488C).", "PBEsol+U single point (40 atoms, 80 k-points, spin-polarised): 72 s on 16 vCPUs (Intel Xeon).", "PBEsol+U relaxation (40 atoms, 16 k-points, spin-polarised, 6 steps): 6 s on one H100 GPU.", "PBEsol+U single point with band energies, 3 runs (40 atoms, 80 k-points, spin-polarised): from 1.9 min (bands at 107 k-points) to 2.2 min (bands at 15 k-points) on 16 vCPUs, summing to 6.1 min.", "PBEsol+U DFPT Γ-point phonons, permittivity and Born charges with their ground state (40 atoms, 32 k-points, further k-points of its own for the field's response, spin-polarised): 45 min on 16 vCPUs (AMD EPYC).", "Together these used 96 vCPU-hours and 6 s of an H100."]}}